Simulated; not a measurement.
{"formula": "NaMn2InCl6", "space_group": "C2/c", "property": "altermagnetism and spin splitting", "method": {"name": "r²SCAN+U+rVV10 (U = 1.7 eV on Mn)", "program": "dft", "known_error": "Its classing of a given order agreed with a second analysis for all 137 antiferromagnets in our tests, so it is as sure as the calculated order and structure."}, "notes": ["In the calculated order, spins are opposed in all of the Mn–Mn pairs at 3.64 Å and in none at 4.58 Å. The real crystal's pattern can be another.", "The remaining notes are on the crystal's structure and ground state.", "In our tests on five chlorides and bromides, the gap in r²SCAN with a U was up to 1.5 eV too narrow.", "r²SCAN+U+rVV10 can choose the wrong magnetic order, or give one to a crystal that really has none."], "caution": "The crystal's structure or ground state is in some doubt; see the notes after the results.", "values": {"is_altermagnet": false, "largest_spin_moment_within_a_sphere_μB": 4.39, "best_other_order_less_best_altermagnet_meV_per_magnetic_atom": -2.8}, "structure": {"cell": {"a": 13.606, "b": 11.359, "c": 6.942, "beta": 99.76}, "sites": [["Na", "4e", 0, 0.1949, 0.25], ["Mn", "8f", 0.1684, 0.1427, 0.8593], ["In", "4e", 0, 0.5495, 0.25], ["Cl", "8f", 0.1034, 0.2705, 0.5914], ["Cl", "8f", 0.1535, 0.3322, 0.0806], ["Cl", "8f", 0.1307, 0.0348, 0.1449]], "relaxed_in": "r²SCAN+U+rVV10 (U = 1.7 eV on Mn)", "starting_structure": "a calculated one from the Alexandria database"}, "ground_state": {"method": "r²SCAN+U+rVV10", "program": "dft", "energy_above_hull_meV_per_atom": 80, "magnetic_order": "antiferromagnetic"}, "notes_on_the_results": {"notes": ["It isn't an altermagnet, since an inversion takes one spin's atoms to the other's, which makes the two spins' bands the same at every k-point. Of the orders that were searched, the best altermagnet lies 2.8 meV per Mn higher. That compares the best order of each sort on the structure and k-points of the search's rougher runs, and so leaves out what each gains by relaxing.", "The remaining notes are on the crystal's structure and ground state.", "The crystal's relaxation moved far from the starting structure."]}}